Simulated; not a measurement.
{"formula": "Ca3SiO", "space_group": "Imma", "property": "point defect", "of": {"defect": "Si vacancy"}, "method": {"name": "r²SCAN supercell at one k-point, searched from several starting structures in PBEsol, corrected for its size, and set against HSE06's band edges", "program": "VASP 6.6.1, with our DFT code for the band edges and the permittivity, and pydefect 0.10.1 for the correction", "known_error": "Seven anion vacancies' levels were 0.6 eV from measured ones on average; formation energies were 0.5 eV off for Schottky and Frenkel pairs, nearly all in halides, and a like calculation of neutral oxygen vacancies was 0.8 eV off."}, "notes": ["Charges from +4 to +2 were calculated, in a supercell of 60 atoms whose images lie 11.5 Å apart. There, at one mean-value k-point, away from Γ, VASP relaxed five defect structures with PBEsol, and then, with r²SCAN, the best at each charge that the defect held. A relaxation stops, often at its first step in the second functional, once it is predicted to gain under 4 meV more in the first or 8 meV in the second, and that gain is counted. One that runs out of steps may have up to 50 meV left. The size correction (after Kumagai and Oba) uses a static permittivity of 28 to 32 by axis, from our DFT code's perturbation theory with r²SCAN. That functional gives this crystal a direct gap of only 0.30 eV, so the permittivity is a rough one, from a coarse k-mesh that avoids the points of high symmetry.", "O₂ is taken as no richer than at 1000 K and 1 bar, and all else is at 0 K.", "The remaining notes are on the crystal's structure and ground state.", "A measured crystal that otherwise matches it is reported with a distortion to a lower symmetry, which the calculated one lacks."], "caution": "Some of these results are doubtful; see the notes after them.", "structure": {"cell": {"a": 6.636, "b": 9.387, "c": 6.659}, "sites": [["Ca", "4e", 0, 0.25, 0.0361], ["Ca", "8g", 0.25, 0.5184, 0.25], ["Si", "4e", 0, 0.25, 0.501], ["O", "4a", 0, 0, 0]], "relaxed_in": "r²SCAN", "starting_structure": "a calculated one from the Materials Project"}, "values": {"host_band_gap_eV": 0.59, "stable_charges": [2, 1, 0], "further_charges_may_be_stable": true, "transition_levels": [{"charges": "+2/+1", "above_valence_band_eV": 0.58, "below_conduction_band_eV": 0.01, "kind": "shallow donor"}, {"charges": "+1/0", "above_valence_band_eV": 0.59, "below_conduction_band_eV": 0.0, "kind": "shallow donor"}], "formation_energy_with_fermi_level_at_valence_band_top_eV": {"+3": 1.21, "+2": 0.61, "+1": 1.19, "0": 1.77}, "formation_energy_with_fermi_level_in_mid_gap_eV": 1.2, "growth_for_these_energies": {"favours_the_defect": "most", "chemical_potentials_from_elements_at_0_K_eV": {"Si": -1.76}, "in_equilibrium_with": ["elemental Ca", "solid CaO from the Materials Project"]}, "opposite_growth": {"chemical_potentials_from_elements_at_0_K_eV": {"Si": -0.68}, "in_equilibrium_with": ["solid CaO from the Materials Project", "solid CaSi from the Materials Project"], "adds_to_formation_energy_eV": 1.09}}, "ground_state": {"method": "r²SCAN", "program": "our DFT code", "energy_above_hull_meV_per_atom": 0, "magnetic_order": "none"}, "notes_on_the_results": {"notes": ["Aligned by the mean electrostatic potential, HSE06's valence-band top lies 0.17 eV below r²SCAN's, and its conduction-band bottom 0.11 eV above r²SCAN's, whose gap is 0.30 eV with the supercell's settings. Unless it is said below, a deep level stays put while those edges move, so its depth changes by that edge's shift.", "The level (+2/+1) is shallow: no supercell had that charge, and a hydrogen-like model with a calculated band mass of 0.17 free-electron masses binds it by roughly 0.01 eV. The level (+1/0) is shallow: no supercell had that charge, and a hydrogen-like model with a calculated band mass of 0.17 free-electron masses binds it by under 0.01 eV.", "At a charge of +2, its 12 nearest Ca (at first 3.10 to 3.56 Å away) move about 0.1 Å outwards.", "No run was made at a charge of +1 and 0, so a deeper state there isn't ruled out. No run was made at a negative charge, since the search stops where PBEsol shows no level of the defect's own for more electrons, so such a state isn't ruled out.", "With the Fermi level at the valence-band top, the formation energy is 2.21 eV at a charge of +4. By these runs that charge is never stable, and in a larger cell the defect may not keep it.", "At a charge of +3, where it isn't stable, the last carriers may be the band's own, which only so small a cell holds near the defect.", "The remaining notes are on the crystal's structure and ground state.", "In r²SCAN, a gap as narrow as this crystal's is often half the real one, or less."]}, "run_times": {"this_property": ["Our DFT code, r²SCAN single point (10 atoms, 48 k-points): 4 s on 4 vCPUs (AMD EPYC).", "Our DFT code, HSE06 single point (10 atoms, 4×4×4 k-mesh): 19 s on 16 vCPUs (AMD EPYC).", "Our DFT code, r²SCAN single point with band energies (10 atoms, 108 k-points, bands at 4 k-points): 10 s on 4 vCPUs (AMD EPYC).", "Our DFT code, r²SCAN DFPT permittivity and Born charges with their ground state (10 atoms, 48 k-points): 64 s on 16 vCPUs (AMD EPYC).", "Our DFT code, r²SCAN DFPT Γ-point phonons with their ground state (10 atoms, 48 k-points): 5.3 min on 16 vCPUs (AMD EPYC).", "pydefect, finite-size charge corrections, 8 runs: 2 to 6 s each on 4 vCPUs (AMD EPYC), summing to 22 s.", "Its runs, timed or not, include those on the perfect crystal, and any on an element, but not those behind its hull of competing phases."]}}